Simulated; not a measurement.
{"formula": "SrMgP2O7", "space_group": "P2_1/c", "property": "large polarons", "method": {"name": "r²SCAN, by Fröhlich's model and Feynman's solution of it, from the band masses, the Born charges and the vibrations at Γ", "program": "dft", "known_error": "In our tests on six simple semiconductors and halides, the electrons' coupling lay within 20% of the value that follows from measurements in five (listed by Devreese, arXiv:cond-mat/0004497) and was half of it in CuCl (whose measured phonon we took from memory), and holes, edges of d or f bands and compounds of Pb, Bi or Po weren't tested."}, "notes": ["Masses are in electron masses, at the polar phonons' energy from each band edge, and α is the Fröhlich coupling. The model leaves out short-range forces, which can trap a carrier whatever its α.", "The remaining notes are on the crystal's structure and ground state.", "The gap in r²SCAN is typically 20 to 30% too narrow, by our tests."], "values": {"electron_frohlich_coupling": 2.85, "electron_polaron_binding_meV": 169, "electron_polaron_mass_m_e": 0.88, "hole_frohlich_coupling": null, "hole_polaron_binding_meV": null, "hole_polaron_mass_m_e": null, "mean_longitudinal_polar_phonon_meV": 57}, "structure": {"cell": {"a": 5.312, "b": 8.291, "c": 13.748, "beta": 112.15}, "sites": [["Sr", "4e", 0.0077, 0.1609, 0.2213], ["Mg", "4e", 0.2854, 0.6493, 0.6089], ["P", "4e", 0.3355, 0.2, 0.02], ["P", "4e", 0.4218, 0.0352, 0.6672], ["O", "4e", 0.1081, 0.1892, 0.9123], ["O", "4e", 0.203, 0.0635, 0.7109], ["O", "4e", 0.2748, 0.0966, 0.1007], ["O", "4e", 0.312, 0.6165, 0.7642], ["O", "4e", 0.3239, 0.1143, 0.5526], ["O", "4e", 0.3797, 0.668, 0.4773], ["O", "4e", 0.4734, 0.6409, 0.1534]], "relaxed_in": "r²SCAN", "starting_structure": "a measured one from the Crystallography Open Database"}, "ground_state": {"method": "r²SCAN", "program": "dft", "energy_above_hull_meV_per_atom": 0, "magnetic_order": "none"}, "notes_on_the_results": {"notes": ["ε∞ is 2.57 and ε₀ is 7.00, and 1/ε∞ − 1/ε₀, as a mean over directions, is 0.246. The longitudinal polar modes that screen most lie between 20 and 150 meV. One mean stands for them only roughly.", "Electrons, at Γ: the conductivity mass is 0.49, and α uses ⟨√m⟩² = 0.49. Summed over the polar modes, α is 2.85, and with a mean phonon of 57 meV the length √(ħ/2mω) is 11.6 Å. The polaron is bound by 169 meV, and its mass is 0.88.", "Holes, at Γ: their bands are flat in some direction, so they have no mass, and the model doesn't apply."]}, "run_times": {"this_property": ["r²SCAN DFPT Γ-point phonons, permittivity and Born charges with their ground state (44 atoms, 24 k-points, further k-points of its own for the field's response): 2.5 min on 16 vCPUs (AMD EPYC).", "r²SCAN single point with band energies (44 atoms, 24 k-points, bands at 105 k-points): 43 s on 16 vCPUs (AMD EPYC).", "Together these used 52 vCPU-minutes."]}}